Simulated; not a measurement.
{"formula": "In2S3", "space_group": "I4_1md", "property": "Seebeck coefficient against doping and temperature", "of": {"carriers": "holes"}, "method": {"name": "Boltzmann equation at a constant relaxation time, on HSE06's bands with spin–orbit coupling, as our own script fitted them to its levels and r²SCAN's", "program": "The DFT code and BoltzTraP2 26.3.1", "known_error": "In our only tests with gaps over 1 eV in r²SCAN, on three oxides and TiCoSb, whose gaps reach 2.2 eV, it fell short of all 14 measured coefficients, typically by a third."}, "notes": ["BoltzTraP2 interpolated the bands from 69 k-points that symmetry leaves distinct, and misses further points near the edges by about 1 meV.", "Each mass is that of one parabolic band with as many holes and the same conductivity or Seebeck coefficient.", "The values without an axis are for grains of all orientations side by side.", "While one sign of carrier conducts, the coefficient depends on how the relaxation time changes with energy, and not on its length. The second set of values has scattering in proportion to the density of states, which in doped crystals missed measurements by more, nearly always falling short, and sometimes had the wrong sign.", "The highest power factor is sought among the dopings of 10¹⁷ to 10²¹ per cm³ that give the coefficient the carriers' own sign, and leave the Fermi level within 0.5 eV of the gap.", "Doping only moves the Fermi level in the static crystal's bands, which is crude at 10²¹ per cm³. Phonon drag and polarons are left out, and whether the crystal can be so doped or so heated isn't calculated.", "The remaining notes are on the crystal's structure and ground state.", "The gap in r²SCAN+rVV10 is typically 20 to 30% too narrow, by our tests."], "values": {"net_doping_per_cm3": [1e+18, 1e+19, 1e+20, 1e+21], "seebeck_coefficient_microvolt_per_K": {"300 K": [599, 403, 222, 80], "600 K": [703, 505, 310, 128], "900 K": [749, 550, 353, 161]}, "seebeck_coefficient_with_scattering_by_density_of_states_microvolt_per_K": {"300 K": [483, 290, 134, 30], "600 K": [615, 418, 228, 69], "900 K": [681, 483, 288, 108]}, "seebeck_coefficient_by_axis_microvolt_per_K": {"a": {"300 K": [600, 405, 225, 83], "600 K": [707, 508, 313, 131], "900 K": [752, 553, 356, 163]}, "c": {"300 K": [588, 392, 206, 55], "600 K": [677, 479, 283, 101], "900 K": [724, 526, 328, 138]}}, "conductivity_over_relaxation_time_1e18_per_ohm_m_s": {"300 K": [0.019, 0.19, 1.8, 16], "600 K": [0.016, 0.15, 1.5, 13], "900 K": [0.012, 0.12, 1.2, 10]}, "conductivity_over_relaxation_time_by_axis_1e18_per_ohm_m_s": {"a": {"300 K": [0.025, 0.25, 2.4, 22], "600 K": [0.021, 0.21, 2.0, 17], "900 K": [0.016, 0.16, 1.6, 14]}, "c": {"300 K": [0.0077, 0.077, 0.73, 4.9], "600 K": [0.0053, 0.053, 0.51, 3.7], "900 K": [0.0036, 0.036, 0.35, 2.7]}}, "fermi_level_below_the_valence_band_top_eV": {"300 K": [-0.1, -0.04, 0.03, 0.14], "600 K": [-0.28, -0.16, -0.04, 0.11], "900 K": [-0.49, -0.31, -0.13, 0.07]}, "conductivity_mass_in_electron_masses": {"300 K": [1.5, 1.5, 1.5, 1.8], "600 K": [1.8, 1.8, 1.9, 2.2], "900 K": [2.4, 2.4, 2.4, 2.8]}, "seebeck_mass_in_electron_masses": {"300 K": [2.3, 2.3, 2.5, 2.8], "600 K": [2.5, 2.5, 2.6, 2.5], "900 K": [2.4, 2.4, 2.4, 2.3]}, "highest_power_factor_over_relaxation_time_1e10_W_per_m_K2_s": {"300 K": 12, "600 K": 23, "900 K": 27}, "doping_at_that_power_factor_per_cm3": {"300 K": 4e+20, "600 K": 6e+20, "900 K": 7e+20}, "seebeck_coefficient_at_that_power_factor_microvolt_per_K": {"300 K": 128, "600 K": 171, "900 K": 186}, "gap_of_these_bands_eV": 2.86}, "structure": {"cell": {"a": 7.224, "c": 11.431}, "sites": [["In", "8b", 0, 0.2365, 0], ["S", "4a", 0, 0, 0.621], ["S", "8b", 0, 0.2473, 0.216]], "relaxed_in": "r²SCAN+rVV10", "starting_structure": "a calculated one from the Alexandria database"}, "ground_state": {"method": "r²SCAN+rVV10", "program": "dft", "energy_above_hull_meV_per_atom": 108, "magnetic_order": "none"}, "notes_on_the_results": {"notes": ["The bands are r²SCAN's, corrected by a fit to HSE06's own levels at 42 k-points. Near the edges the fit misses a point that is left out of it by about 3 meV, on average.", "The bands have a gap of 2.86 eV, against a gap of 2.29 eV in r²SCAN with spin–orbit coupling.", "Within 0.3 eV of their top, the valence bands have maxima at Γ (one valley) and at Γ (one valley, 0.04 eV lower).", "The remaining notes are on the crystal's structure and ground state.", "The crystal lies 108 meV per atom above another structure of this formula, a measured one (COD 4000813) in space group I4_1/amd."]}, "run_times": {"this_property": ["r²SCAN single point, 2 runs (10 atoms): 7 s (32 k-points) and 9 s (5×5×5 k-mesh) on 4 vCPUs (AMD EPYC).", "r²SCAN single point with band energies, 2 runs (10 atoms, 32 k-points): 7 s (bands at 3 k-points) and 18 s (bands at 42 k-points) on 4 vCPUs (AMD EPYC).", "r²SCAN+SOC single point with band energies, 3 runs (10 atoms, 32 k-points): from 9 s (bands at 18 k-points) to 48 s (bands at 54 k-points) on 16 vCPUs (Intel Xeon), summing to 77 s.", "r²SCAN+SOC single point with band energies (10 atoms, 32 k-points, bands at 5 k-points): 18 s on 4 vCPUs (Intel Xeon).", "Gaussian-process model of a hybrid's correction to the bands, 3 runs: 1 to 2 s each on 4 vCPUs (AMD EPYC), summing to 5 s.", "HSE06+SOC single point with band energies, 2 runs (10 atoms, 16 k-points, light settings): 3.0 min (bands at 16 k-points) and 4.2 min (bands at 21 k-points) on 16 vCPUs (Intel Xeon).", "BoltzTraP2, band interpolation and Boltzmann transport (10 atoms, 18 bands, 69 irreducible k-points): 4 s on 4 vCPUs (AMD EPYC).", "BoltzTraP2, band interpolation and search for valleys (10 atoms, 18 bands, 69 irreducible k-points): 2 s on 4 vCPUs (AMD EPYC).", "Together these used 2.3 vCPU-hours."]}}